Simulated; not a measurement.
{"formula": "Sr2Ru12P7", "space_group": "P-6", "property": "Mössbauer parameters", "of": {"nucleus": "99Ru"}, "method": {"name": "r²SCAN", "program": "dft", "known_error": "In our tests its isomer shifts missed 11 measured ones by 0.06 mm/s on average, of a range of 1.9."}, "notes": ["The parameters are for atoms at rest. Velocities are for the γ ray of 89.4 keV. The coupling is eQVzz, for the excited level's tabulated quadrupole moment Q of +231 mb (Stone, IAEA, INDC(NDS)-0833, 2021). A site's number counts its element's sites in the structure's order.", "The isomer shift is against Ru metal, from the density at the nucleus by a straight line that is fitted to the measured shifts of 11 sites. Four of those are complex ions, which we calculated in salts of our own choice. We haven't compared this nucleus's calculated couplings with measured ones.", "Where the asymmetry is near 1, the signs and Vzz's axis say little."], "caution": "Some of these results are doubtful; see the notes after them.", "structure": {"cell": {"a": 9.452, "c": 3.957}, "sites": [["Sr", "1a", 0, 0, 0], ["Sr", "1d", "1/3", "2/3", 0.5], ["Ru", "3j", 0.0864, 0.3948, 0], ["Ru", "3j", 0.399, 0.2245, 0], ["Ru", "3k", 0.0576, 0.7699, 0.5], ["Ru", "3k", 0.5484, 0.1299, 0.5], ["P", "1e", "2/3", "1/3", 0], ["P", "3j", 0.086, 0.6449, 0], ["P", "3k", 0.2739, 0.0477, 0.5]], "relaxed_in": "r²SCAN", "starting_structure": "a calculated one from the Alexandria database"}, "values": {"sites": {"Ru1": {"isomer_shift_mm_per_s": -0.44, "quadrupole_coupling_mm_per_s": -0.31, "Vzz_1e21_V_per_m2": -4.03, "asymmetry": 0.78, "Vzz_axis": "at right angles to c (towards a neighbouring P)"}, "Ru2": {"isomer_shift_mm_per_s": -0.3, "quadrupole_coupling_mm_per_s": 0.31, "Vzz_1e21_V_per_m2": 4.06, "asymmetry": 0.75, "Vzz_axis": "at right angles to c"}, "Ru3": {"isomer_shift_mm_per_s": -0.45, "quadrupole_coupling_mm_per_s": 0.42, "Vzz_1e21_V_per_m2": 5.42, "asymmetry": 0.38, "Vzz_axis": "at right angles to c"}, "Ru4": {"isomer_shift_mm_per_s": -0.61, "quadrupole_coupling_mm_per_s": 0.62, "Vzz_1e21_V_per_m2": 8.0, "asymmetry": 0.98}}, "mean_isomer_shift_mm_per_s": -0.45}, "ground_state": {"method": "r²SCAN", "program": "dft", "energy_above_hull_meV_per_atom": 40, "magnetic_order": "none"}, "notes_on_the_results": {"notes": ["At Ru4 the asymmetry is so near 1 that the quadrupole coupling and Vzz have no sign.", "By Löwdin's projections, Ru2's d orbitals hold 7.43 electrons, and dxy + dx²−y² − (dxz + dyz)/2 − dz² is +0.01, with z along the axis of Vzz; Ru3's d orbitals hold 7.47 electrons, and dxy + dx²−y² − (dxz + dyz)/2 − dz² is −0.15, with z along the axis of Vzz; Ru4's d orbitals hold 7.37 electrons, and dxy + dx²−y² − (dxz + dyz)/2 − dz² is +0.05, with z along the axis of Vzz. These counts move charge from anions to cations, so they compare only between sites with like neighbours, and to about 0.03 electron. A positive imbalance makes Vzz more positive, but uneven p orbitals, which aren't counted, often outweigh it."]}, "run_times": {"this_property": ["r²SCAN single point with electric field gradients, 2 runs (21 atoms): 15 s (351 k-points) and 38 s (784 k-points) on 16 vCPUs (AMD EPYC).", "r²SCAN single point (21 atoms, 351 k-points): 27 s on 16 vCPUs (AMD EPYC).", "Together these used 21 vCPU-minutes."]}}